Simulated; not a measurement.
{"formula": "SrCaGe2N4", "space_group": "I-4", "property": "quasiparticle band gap", "method": {"name": "G₀W₀ from r²SCAN, without phonons or spin–orbit coupling, but for the values that name the coupling", "program": "dft", "known_error": "In our tests on 44 semiconductors without heavy atoms, none an oxide, G₀W₀ from r²SCAN missed the measured band gap by 0.15 eV on average, and was more often too wide."}, "notes": ["For the gap with spin–orbit coupling, each band edge is moved as the coupling moves it in r²SCAN.", "Excitons absorb light below this gap: by some tens of meV in a covalent semiconductor, by up to several tenths of an eV in an oxide, and by 1 to 4 eV where molecular ions or separate groups, such as NO₂⁻ or VO₄³⁻, hold them.", "The DFT code gives the quasiparticle levels, and our own scripts extrapolate them in plane waves and k-points and interpolate them onto a denser mesh of k-points."], "structure": {"cell": {"a": 5.532, "c": 7.189}, "sites": [["Sr", "2a", 0, 0, 0], ["Ca", "2c", 0, 0.5, 0.25], ["Ge", "2b", 0, 0, 0.5], ["Ge", "2d", 0, 0.5, 0.75], ["N", "8g", 0.1602, 0.2419, 0.6326]], "relaxed_in": "r²SCAN", "starting_structure": "a calculated one from the Open Quantum Materials Database"}, "values": {"band_gap_eV": 4.17, "gap_type": "direct", "valence_top_at": "Γ", "conduction_bottom_at": "Γ", "least_direct_gap_eV": 4.17, "numerical_error_eV": 0.06, "quasiparticle_weight_at_valence_top": 0.78, "quasiparticle_weight_at_conduction_bottom": 0.81, "gap_between_the_same_states_in_r²SCAN_eV": 3.2, "gap_between_the_same_states_with_bare_exchange_eV": 10.7, "band_gap_with_spin_orbit_eV": 4.17, "least_direct_gap_with_spin_orbit_eV": 4.17}, "ground_state": {"method": "r²SCAN", "program": "dft", "energy_above_hull_meV_per_atom": 27, "band_gap_eV": 3.2, "magnetic_order": "none"}, "notes_on_the_results": {"notes": ["On 64 k-points, with the screening and the empty bands cut off at 100 eV, G₀W₀'s gap is an unconverged 3.96 eV. Extrapolating the mesh, from 27 and 64 points, changes that by −0.01 eV. Extrapolating the basis, by runs with harder PAW files and cutoffs of up to 400 eV on a coarser mesh, and by a remainder that is fitted to higher cutoffs in small cells, changes it by +0.22 eV. The numerical error is about ±0.06 eV, mostly from the basis.", "Spin–orbit coupling changes r²SCAN's gap by under 0.02 eV."]}, "run_times": {"this_property": ["G₀W₀@r²SCAN quasiparticle energies with their ground state, 5 runs (8 atoms): from 5 s (4 k-points, 284 bands, 100 eV screening cutoff) to 33 s (4 k-points, 1,081 bands, 260 eV screening cutoff) on 4 vCPUs (Intel Xeon), summing to 85 s.", "G₀W₀@r²SCAN quasiparticle energies with their ground state (8 atoms, 4 k-points, 2,032 bands, 400 eV screening cutoff): 80 s on 16 vCPUs (Intel Xeon).", "r²SCAN single point with band energies (8 atoms, 96 k-points, bands at 5 k-points): 4 s on 4 vCPUs (Intel Xeon).", "r²SCAN+SOC single point with band energies (8 atoms, 96 k-points, with a search for the band edges over many further k-points): 16 s on 16 vCPUs (Intel Xeon).", "Together these used 32 vCPU-minutes."]}}